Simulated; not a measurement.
{"material": "amorphous As₂₂Te₆₆Se₁₂", "family": "selector and phase-change alloys", "design": {"base": "Te", "second": "As", "second_percent": 22, "third": "Se", "third_percent": 12, "fourth": null, "fourth_percent": 0}, "nominal_atomic_percent": {"As": 22.0, "Se": 12.0, "Te": 66.0}, "method": "One cell of this glass, which learned potentials quenched from the melt and DFT then relaxed. One cell's values scatter about the glass's. The melts were cooled under a load, which was chosen to bring six trial glasses near their measured densities. So fast a quench leaves more disorder than a real glass has, and the composition may really crystallise or unmix. VASP then calculated the cells in r²SCAN+rVV10 at one k-point, without spin. A learned potential proposes how the ions follow a strain or a field, and directions in which it slides are pinned. That can leave one cell's modulus a fifth too high. The moduli are Voigt's averages, an upper bound. Neighbours are counted within 0.4 Å of the sum of their covalent radii but not across four-membered rings, and their means are over the atoms. The mean bond length averages each kind of bond's median. The formation energy is from the elements' crystals and molecules, with no correction. The electrons' responses are plain r²SCAN's. The spectrum is of independent electrons on a finer mesh, with the empty bands raised by HSE06's shift. Tauc's line is fitted where α is 100,000 to 400,000 per cm. The index is at 1550 nm, from that spectrum alone. The index leaves out the defects' absorption, below the Tauc gap or under 0.25 eV in r²SCAN. A nearly gapless cell's index can be a fifth from the others'.", "check_against_measurements": {"summary": "Against measurements on chalcogenide films and glasses, this method's mean error, and its root-mean-square error in a change, were: density 3% low and 4% (32 cases, and 1 with no value); Young's modulus 14% low and 20% (32 cases); index 7% high and 11% (18 cases); dielectric constant κ 4% high and 24% (8 cases, and 2 with no value); Tauc gap 22% low and 29% (27 cases). Over amorphous materials of all sorts, they were 1% high and 2% for 50 bond lengths, and 1% high and 13% for 53 coordination numbers. Between like materials the Tauc gap did no better than predicting no change. There were too few cases to judge dielectric constant κ. No formation energy or thermal conductivity was compared.", "properties": {"density": {"bar": "met", "least_change_taken_as_resolved": "10%"}, "Young's modulus": {"bar": "missed, with an error in a change of 20%, against a bar of 13% and 44% for predicting no change", "least_change_taken_as_resolved": "22%"}, "refractive index": {"bar": "missed, with an error in a change of 11%, against a bar of 3.5% and 22% for predicting no change", "least_change_taken_as_resolved": "13%"}, "mean bond length": {"bar": "missed, with an error in a change of 2.7% among films, against a bar of 2% and 22% for predicting no change", "least_change_taken_as_resolved": "4%"}, "mean coordination number": {"bar": "missed, with an error in a change of 13% (15% among films), against a bar of 10% and 69% for predicting no change", "least_change_taken_as_resolved": "17%"}}, "failed": {"Tauc gap, between like materials": "an error in a change of 29%, against a bar of 9% and 24% for predicting no change"}}, "atoms_in_the_cell": {"As": 22, "Se": 12, "Te": 66}, "density_g_per_cm3": 5.45, "youngs_modulus_gpa": 21.714, "mean_coordination": 2.36, "mean_bond_length_angstrom": 2.695, "formation_energy_ev_per_atom": 0.091, "bulk_modulus_gpa": 14.855, "shear_modulus_gpa": 8.641, "failures": [], "structure_from_the_learned_potential": {"cubic_cell_side_angstrom": 14.835, "positions_angstrom": {"As": [[10.33, 14.601, 3.894], [7.963, 13.495, 9.798], [7.285, 0.747, 8.591], [8.36, 8.536, 0.771], [8.804, 7.892, 4.983], [8.472, 10.585, 12.354], [13.114, 9.428, 7.808], [2.09, 12.362, 13.893], [6.68, 9.322, 3.677], [11.187, 10.253, 10.657], [1.338, 8.824, 3.032], [0.413, 9.711, 6.599], [0.544, 10.379, 11.654], [1.559, 6.967, 1.41], [11.126, 1.021, 13.527], [1.369, 4.992, 2.955], [4.339, 0.599, 10.015], [4.991, 12.158, 11.843], [1.629, 2.841, 10.976], [5.701, 5.986, 5.164], [11.945, 0.216, 2.032], [3.776, 1.789, 3.746]], "Se": [[10.564, 6.745, 6.307], [6.911, 12.16, 13.322], [1.952, 0.799, 9.748], [6.618, 10.104, 1.436], [9.724, 10.085, 14.372], [2.104, 10.012, 13.51], [4.578, 14.556, 12.242], [7.737, 6.023, 3.877], [9.502, 10.103, 8.853], [10.239, 12.19, 11.725], [0.91, 12.769, 11.821], [9.576, 1.416, 8.258]], "Te": [[8.794, 1.391, 12.297], [3.958, 11.501, 5.997], [14.693, 0.728, 13.854], [12.975, 2.068, 7.723], [1.107, 0.288, 6.106], [12.401, 14.306, 5.538], [9.857, 2.999, 10.343], [5.035, 8.51, 10.926], [1.617, 2.479, 0.23], [2.759, 10.452, 9.617], [5.626, 13.319, 2.869], [6.657, 7.89, 13.115], [10.372, 5.979, 12.268], [3.945, 5.349, 13.717], [12.774, 3.852, 0.104], [10.376, 3.151, 4.435], [7.558, 6.014, 9.234], [13.327, 11.873, 4.449], [7.075, 3.667, 1.613], [13.461, 6.866, 11.647], [5.205, 2.883, 11.121], [1.111, 4.542, 9.026], [6.377, 7.577, 7.212], [6.288, 1.657, 14.718], [7.009, 2.047, 4.124], [6.113, 3.394, 6.684], [13.456, 8.331, 14.357], [10.488, 2.179, 1.008], [13.07, 3.612, 4.29], [3.934, 14.421, 6.284], [10.302, 6.898, 9.595], [1.873, 12.98, 2.844], [13.166, 4.519, 9.08], [11.042, 13.553, 0.009], [0.011, 12.714, 0.756], [8.074, 13.779, 1.53], [3.034, 10.558, 1.951], [1.61, 8.16, 8.344], [3.433, 2.574, 6.386], [9.465, 12.481, 7.904], [11.572, 10.216, 5.81], [2.106, 5.917, 5.295], [7.638, 5.34, 12.77], [3.866, 4.179, 2.549], [9.679, 12.144, 3.1], [13.192, 10.785, 13.272], [13.893, 2.512, 11.642], [5.825, 12.066, 9.34], [13.713, 9.378, 2.288], [0.105, 5.072, 13.242], [13.145, 11.532, 9.357], [11.343, 5.95, 1.172], [9.695, 4.384, 6.861], [13.057, 6.357, 3.408], [13.186, 0.331, 9.912], [1.107, 1.271, 3.443], [4.125, 7.194, 0.991], [4.724, 4.675, 9.094], [10.187, 8.606, 2.737], [2.827, 6.897, 11.786], [6.692, 11.434, 5.201], [1.29, 12.075, 7.786], [7.063, 14.621, 6.167], [4.206, 0.257, 1.086], [4.384, 8.276, 4.331], [14.503, 6.766, 6.244]]}}, "structure_relaxed_by_dft": {"cubic_cell_side_angstrom": 14.973, "positions_angstrom": {"As": [[10.484, 14.749, 4.037], [8.097, 13.613, 9.924], [7.381, 0.747, 8.816], [8.381, 8.695, 0.715], [8.88, 7.962, 4.956], [8.556, 10.716, 12.43], [13.209, 9.521, 7.922], [2.268, 12.298, 14.052], [6.773, 9.603, 3.753], [11.412, 10.444, 10.756], [1.335, 8.955, 3.019], [0.353, 9.688, 6.625], [0.593, 10.48, 11.702], [1.562, 7.116, 1.387], [11.307, 0.932, 13.654], [1.199, 5.132, 2.922], [4.488, 0.669, 10.165], [5.02, 12.238, 11.962], [1.654, 2.817, 11.093], [5.69, 6.126, 5.2], [12.104, 0.113, 2.141], [3.587, 1.83, 3.914]], "Se": [[10.552, 6.685, 6.267], [6.964, 12.226, 13.439], [2.088, 0.813, 9.831], [6.653, 10.249, 1.462], [9.784, 10.238, 14.471], [2.059, 9.971, 13.609], [4.612, 14.63, 12.357], [7.665, 6.254, 3.779], [9.617, 10.189, 8.993], [10.353, 12.33, 11.833], [1.125, 12.83, 11.945], [9.68, 1.413, 8.456]], "Te": [[8.959, 1.393, 12.503], [3.919, 11.735, 6.037], [0.027, 0.533, 13.957], [13.045, 2.095, 7.557], [1.002, 0.46, 6.478], [12.611, 14.389, 5.623], [9.9, 3.057, 10.514], [5.075, 8.229, 10.942], [1.697, 2.172, 0.475], [2.817, 10.627, 9.559], [5.671, 13.557, 2.959], [6.589, 8.122, 13.219], [10.229, 5.903, 12.496], [3.96, 5.394, 14.028], [13.154, 3.855, 0.043], [10.601, 3.109, 4.391], [7.747, 5.828, 9.102], [13.358, 11.806, 4.451], [7.135, 3.666, 1.515], [13.456, 6.854, 11.684], [5.227, 2.963, 11.286], [1.223, 4.529, 9.089], [6.428, 7.607, 7.271], [6.249, 1.675, 14.741], [7.267, 2.115, 3.873], [6.305, 3.397, 6.301], [13.4, 8.402, 14.314], [10.899, 2.19, 1.021], [13.255, 3.77, 4.622], [3.881, 14.601, 6.74], [10.327, 7.029, 9.946], [1.919, 12.981, 3.028], [13.436, 4.504, 9.099], [11.134, 13.654, 0.1], [0.216, 12.936, 0.777], [8.165, 13.925, 1.585], [3.077, 10.627, 1.897], [1.66, 8.252, 8.374], [3.544, 2.672, 6.465], [9.445, 12.52, 7.925], [11.597, 10.287, 5.952], [1.969, 5.942, 5.275], [7.525, 5.503, 12.993], [3.723, 4.202, 2.7], [9.761, 12.319, 3.167], [13.38, 10.904, 13.275], [14.047, 2.389, 11.616], [5.97, 12.13, 9.521], [13.869, 9.545, 2.198], [0.146, 5.181, 13.15], [13.307, 11.719, 9.376], [11.691, 5.925, 1.23], [9.558, 4.404, 6.779], [13.249, 6.505, 3.477], [13.328, 0.323, 9.845], [1.016, 1.132, 3.78], [4.152, 7.286, 1.139], [4.877, 4.544, 9.055], [10.217, 8.578, 2.668], [2.798, 6.834, 12.026], [6.667, 11.992, 5.049], [1.4, 12.242, 7.828], [6.884, 14.907, 6.37], [3.957, 0.511, 0.849], [4.513, 8.628, 4.541], [14.594, 6.915, 6.386]]}}, "run_times": ["melt and quench on a learned NEP in LAMMPS, and an anneal on PET-MAD-S 1.6, 6 runs (100 atoms): 614 to 1,063 s each on 4 vCPUs (AMD EPYC, Intel Xeon).", "r²SCAN+rVV10 relaxation in VASP, 6 runs (100 atoms): 1,153 to 2,859 s each on 16 vCPUs (AMD EPYC, Intel Xeon).", "r²SCAN response to a field in VASP, with no result, 3 runs: 90 to 26,843 s each on 16 vCPUs (AMD EPYC).", "r²SCAN+rVV10 elastic constants in VASP, 6 runs (100 atoms): 950 to 1,556 s each on 16 vCPUs (Intel Xeon).", "HSE06 levels in VASP, 4 runs (100 atoms): 170 to 393 s each on 16 vCPUs (AMD EPYC, Intel Xeon).", "r²SCAN optical spectrum in VASP, 4 runs (100 atoms): 504 to 924 s each on 16 vCPUs (AMD EPYC, Intel Xeon).", "r²SCAN response to a field in VASP (100 atoms): 2,109 s on 16 vCPUs (Intel Xeon).", "r²SCAN+rVV10 force constants in VASP (100 atoms): 930 s on 16 vCPUs (AMD EPYC)."]}